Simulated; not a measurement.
{"formula": "Sc3Zn2Ga4", "space_group": "C2/m", "property": "Bader charges", "method": {"name": "r²SCAN, with Bader's analysis of the density", "program": "our DFT code", "known_error": "In our tests on over 100 crystals, our DFT code's and VASP's mean charges of an element differed by 0.01 e in the median, and by about 0.3 e at most, in perchlorates, where our DFT code's match a calculation with all the electrons."}, "notes": ["A Bader charge is not an oxidation state: in a salt it's usually smaller, and in an alloy it also counts how the atoms share the space.", "Our own script averages the atoms' charges, and gives any maximum of the density on a bond between two like atoms of a non-metal or metalloid to those atoms.", "Electrons between the atoms, as in an electride, count as an atom's unless the density has a maximum there."], "values": {"mean_charges_e": {"Sc": 1.45, "Zn": -0.56, "Ga": -0.81}, "mean_basin_volumes_Å3": {"Sc": 12.0, "Zn": 18.1, "Ga": 20.9}}, "structure": {"cell": {"a": 9.903, "b": 4.275, "c": 8.095, "beta": 114.45}, "sites": [["Sc", "2a", 0, 0, 0], ["Sc", "4i", 0.3352, 0, 0.3332], ["Zn", "4i", 0.3855, 0, 0.7176], ["Ga", "4i", 0.058, 0, 0.3885], ["Ga", "4i", 0.2778, 0, 0.9405]], "relaxed_in": "r²SCAN", "starting_structure": "a calculated one from the Alexandria database"}, "ground_state": {"method": "r²SCAN", "program": "our DFT code", "energy_above_hull_meV_per_atom": 19, "magnetic_order": "none"}, "run_times": {"this_property": ["Our DFT code, r²SCAN single point with Bader charges (9 atoms, 576 k-points): 14 s on 16 vCPUs (AMD EPYC)."]}}